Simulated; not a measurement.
{"title": "The residual resistivity of CaSi2 (space group R-3m) with Si on sites of Ca, 6.1 for each 100 of all its sites, which is 18% of its Ca sites", "composition, at.%": {"Ca": 27.3, "Si": 72.7}, "the perfect crystal": "CaSi2 (space group R-3m), R-3m (166)", "series": ["The residual resistivity of CaSi2 (space group R-3m) with Si on sites of Ca", "The residual resistivity of CaSi2 (space group R-3m) with defects, about 6 for each 100 of all the crystal's sites", "The residual resistivity of silicides with Si on sites of the other element, about 6 for each 100 of all the crystal's sites"], "method": "The Kubo–Greenwood formula, summed by our own script on the levels and velocities of plane-wave PAW DFT in VASP 6.6.1, in r²SCAN, PBEsol and LDA, all on structures that PBEsol relaxed at 400 eV on 2×2×2 k-points. Each method has one self-consistent run on each cell, on 8 other inequivalent k-points, at 400 eV, with a Gaussian smearing of 0.1 eV and the PBE PAW datasets Si and Ca_sv. The runs have no spin, and no moments were tried. A periodic cell conducts perfectly by itself, so each one's conductivity, as a mean over directions, was summed with an added scattering rate η of 0.1 to 0.5 eV (a Lorentzian's half width), and fitted to 1/(ρ + aη) + cη. The result is the cells' mean ρ, and the extrapolation is our own. The atoms are at rest, so it leaves out phonons, as well as grain boundaries, surfaces, spin–orbit coupling and localisation beyond the cell.", "structures found by": "Three supercells of different shapes each had 66 Ca and 132 Si sites. In each, 12 random Ca atoms were replaced by Si. Each cell was shaken and relaxed on the learned potential PET-MAD, and PBEsol then relaxed its atoms and its cell. The disorder is frozen in, and wasn't annealed. We didn't calculate whether the crystal would hold so much, or would hold it in this form, so a real film may instead have other defects, clusters or a second phase.", "our tests": "We compared about 680 of our results with about 3 defects for each 100 sites, in PBEsol, with the dilute limit by another method and program, which they needn't match exactly. In hosts with ample carriers, about 530 defects with no spin gave a median of 0.99 times that limit, with four fifths between 0.78 and 1.22 times, and all between 0.3 and 2.5. Another 70 weak scatterers, whose limit is under 5 µΩ·cm, gave 0.8 to 2.3 times, and 34 that were run with spin 0.2 to 1.9. In semimetals and other hosts with few carriers, 46 gave 0.1 to 3.3 times. That leaves out the cases that we call unresolved and ten whose guests lay in another place, and no larger amount was compared. The functionals share these errors, so their spread is no bound on them.", "lab check": "This method narrowly passed its lab check on crystals. r²SCAN (or PBEsol, for three with moments) was off by a factor of 1.32 on average, where our limit for passing is 1.35, against the measured residual resistivities of 21 crystals with 2 to 26% of vacancies or solutes. It gave 0.6 to 1.3 times the measured value, but 3.5 times for one nitride whose perfect crystal is unstable. It put in the right order all ten pairs that differ only in amount, and whose measured values differ by over 20%. None had interstitials or exchanged atoms, and none was of NiAl, TiN, Ru, Mo, Rh or Ir.", "doubts": ["Some of these results are doubtful; see the notes after them."], "results": {"r²SCAN": {"the residual resistivity, in µΩ·cm": 311, "the same from each cell alone, µΩ·cm": [328, 263, 343], "the same from η of 0.2 to 0.6 eV, µΩ·cm": 333, "the same for the perfect crystal, which should give zero, µΩ·cm": 0.5, "states at the Fermi level, per eV and atom": 0.23, "the perfect crystal's states there": 0.15}, "PBEsol": {"the residual resistivity, in µΩ·cm": 240, "the same from each cell alone, µΩ·cm": [235, 216, 269], "the same from η of 0.2 to 0.6 eV, µΩ·cm": 258, "the same for the perfect crystal, which should give zero, µΩ·cm": 0.7, "states at the Fermi level, per eV and atom": 0.26, "the perfect crystal's states there": 0.19}, "LDA": {"the residual resistivity, in µΩ·cm": 246, "the same from each cell alone, µΩ·cm": [242, 220, 275], "the same from η of 0.2 to 0.6 eV, µΩ·cm": 265, "the same for the perfect crystal, which should give zero, µΩ·cm": 0.8, "states at the Fermi level, per eV and atom": 0.26, "the perfect crystal's states there": 0.18}}, "the methods' range, as % of their mean": 27, "the resistivity over the number of defects for each 100 of all the sites, µΩ·cm": {"r²SCAN": 51, "PBEsol": 40, "LDA": 41}, "each element's rough share of the states at the Fermi level within the atoms' spheres, in r²SCAN, %": {"Ca": 37, "Si": 63}, "the relaxed cells, in PBEsol": {"density, g/cm³": 2.52, "the perfect crystal's density, g/cm³": 2.5, "swelling over the perfect crystal with as many sites, % by volume (unsure by 0.5 points or more)": -3.2, "the largest principal strain of any cell against the perfect crystal, at equal volumes, % (unsure by up to 2 points)": 1.1, "rms move of the atoms from their sites, Å": 0.34, "shortest and typical distance from an atom of the first element to the nearest of the second, Å": {"Ca–Ca": [3.63, 3.77], "Ca–Si": [2.81, 2.92], "Si–Si": [2.32, 2.38]}}, "the first cell": {"vectors, Å": [[7.734, -8.849, 9.772], [9.55, -7.802, -9.739], [11.436, 13.231, 0.083]], "atoms, Å": [["Si", 1.8, 1.37, -0.3], ["Si", 9.34, -7.98, 0.52], ["Si", 9.53, -7.76, -4.37], ["Si", 11.46, -6.68, -5.32], ["Si", 9.12, -5.15, 7.21], ["Si", 9.55, -5.71, -0.16], ["Si", 17.09, -14.21, 0.52], ["Si", 7.76, -6.41, 5.53], ["Si", 9.64, -5.58, 4.31], ["Si", 16.67, -9.8, -2.58], ["Si", 7.74, -2.18, -0.19], ["Si", 15.26, -11.26, 0.75], ["Si", 5.75, -3.19, 5.41], ["Si", 7.73, -2.29, 4.39], ["Si", 6.09, 1.36, 0.01], ["Si", 13.51, -8.05, 0.52], ["Si", 13.37, -7.77, -4.35], ["Si", 15.27, -6.7, -5.36], ["Si", 8.14, -4.67, -7.1], ["Si", 17.27, -12.06, -0.5], ["Si", 7.6, -4.46, 0.31], ["Si", 7.63, -4.41, -4.24], ["Si", 9.53, -3.44, -5.3], ["Si", 13.95, -10.16, 2.78], ["Si", 15.45, -9.13, -0.38], ["Si", 5.79, -0.99, 0.39], ["Si", 13.48, -9.96, 5.64], ["Si", 15.35, -8.96, 4.53], ["Si", 13.43, -5.78, -0.26], ["Si", 3.89, 2.26, 0.38], ["Si", 11.51, -6.67, 5.32], ["Si", 13.47, -5.55, 4.43], ["Si", 11.79, -2.22, -0.03], ["Si", 19.14, -10.98, 0.41], ["Si", 9.6, -3.43, 5.36], ["Si", 11.56, -2.29, 4.37], ["Si", 9.59, 1.09, 4.61], ["Si", 9.24, 1.28, 0.06], ["Si", 17.21, -7.81, 0.44], ["Si", 17.19, -7.91, -4.34], ["Si", 10.22, 1.81, 2.28], ["Si", 14.43, -4.92, -7.02], ["Si", 7.56, 4.12, -0.1], ["Si", 15.17, -4.37, 0.47], ["Si", 15.35, -4.51, -4.36], ["Si", 17.27, -3.46, -5.35], ["Si", 11.41, -4.42, 9.34], ["Si", 11.53, -4.56, 0.39], ["Si", 11.47, -4.49, -4.35], ["Si", 13.4, -3.43, -5.31], ["Si", 18.97, -8.85, -0.69], ["Si", 9.74, -1.05, 0.38], ["Si", 9.57, -1.2, -4.33], ["Si", 11.45, -0.06, -5.3], ["Si", 17.13, -5.54, -0.19], ["Si", 7.1, 2.79, 1.87], ["Si", 15.36, -6.7, 5.41], ["Si", 17.29, -5.6, 4.49], ["Si", 14.27, -3.81, 2.79], ["Si", 14.84, -2.07, 0.02], ["Si", 5.66, 5.44, 0.42], ["Si", 13.43, -3.36, 5.46], ["Si", 15.39, -2.34, 4.46], ["Si", 12.26, 0.29, 2.33], ["Si", 13.31, 0.69, 0.02], ["Si", 20.95, -7.88, 0.33], ["Si", 11.52, -0.09, 5.28], ["Si", 13.41, 1.06, 4.36], ["Si", 9.67, 4.12, 2.84], ["Si", 11.49, 4.45, -0.31], ["Si", 19.16, -4.51, 0.44], ["Si", 19.13, -4.52, -4.23], ["Si", 11.46, 4.45, 4.47], ["Si", 9.55, 7.64, -0.23], ["Si", 17.1, -1.3, 0.35], ["Si", 17.18, -1.23, -4.35], ["Si", 19.08, -0.08, -5.29], ["Si", 22.93, -8.97, -0.33], ["Si", 12.73, -2.12, 2.16], ["Si", 13.35, -1.2, -4.35], ["Si", 15.27, -0.09, -5.3], ["Si", 20.97, -5.67, -0.47], ["Si", 11.46, 2.16, 0.08], ["Si", 11.45, 2.12, -4.28], ["Si", 13.34, 3.25, -5.27], ["Si", 19.16, -2.28, -0.27], ["Si", 9.51, 5.36, 0.47], ["Si", 17.3, -3.39, 5.46], ["Si", 19.2, -2.28, 4.47], ["Si", 17.1, 0.93, -0.36], ["Si", 17.13, 1.0, -9.37], ["Si", 15.37, -0.03, 5.26], ["Si", 17.36, 1.12, 4.37], ["Si", 15.54, 4.47, -0.09], ["Si", 22.91, -4.53, 0.4], ["Si", 13.45, 3.31, 5.25], ["Si", 15.4, 4.43, 4.27], ["Si", 13.37, 7.76, -0.26], ["Si", 21.13, -1.19, 0.44], ["Si", 21.02, -1.15, -4.33], ["Si", 22.93, -0.03, -5.28], ["Si", 11.44, 11.17, -0.48], ["Si", 18.97, 2.16, 0.34], ["Si", 19.07, 2.14, -4.33], ["Si", 20.97, 3.27, -5.28], ["Si", 24.86, -5.62, -0.35], ["Si", 15.21, 2.12, 0.28], ["Si", 15.24, 2.12, -4.33], ["Si", 17.14, 3.24, -5.31], ["Si", 23.08, -2.28, -0.29], ["Si", 13.45, 5.52, 0.41], ["Si", 13.37, 5.46, -4.29], ["Si", 15.26, 6.59, -5.29], ["Si", 20.99, 1.07, -0.18], ["Si", 11.44, 8.93, 0.39], ["Si", 19.22, -0.04, 5.37], ["Si", 21.18, 1.14, 4.55], ["Si", 19.25, 4.55, 4.97], ["Si", 18.17, 2.63, 2.59], ["Si", 18.62, 4.5, -0.11], ["Si", 26.78, -4.5, 0.46], ["Si", 17.24, 3.33, 5.34], ["Si", 20.14, 4.03, 2.78], ["Si", 17.15, 7.39, -0.02], ["Si", 25.01, -1.15, 0.61], ["Si", 15.27, 6.6, 5.42], ["Si", 5.76, -5.43, 4.52], ["Si", 3.81, -2.1, -0.26], ["Si", 11.4, -10.98, 0.61], ["Si", 22.87, 2.17, -4.26], ["Si", 13.36, -9.97, -5.32], ["Si", 26.85, -2.3, -0.38], ["Si", 17.0, 4.51, 1.84], ["Si", 17.19, 5.48, -4.37], ["Si", 7.67, -6.56, -5.35], ["Si", 13.31, -12.15, -0.2], ["Si", 15.34, 8.86, 0.4], ["Si", 15.35, 8.81, -4.31], ["Si", 13.57, -12.06, 4.48], ["Si", 10.69, -10.44, 2.93], ["Si", 11.41, -8.82, -0.26], ["Si", 1.87, -0.94, 0.34], ["Si", 9.7, -9.93, 5.64], ["Si", 11.65, -8.96, 4.54], ["Ca", 11.46, -6.67, -2.27], ["Ca", 9.52, -7.72, -7.43], ["Ca", 7.54, -6.56, 2.38], ["Ca", 5.76, -3.27, 2.31], ["Ca", 15.39, -6.79, -2.24], ["Ca", 3.79, 0.04, 2.34], ["Ca", 9.64, -3.36, -2.1], ["Ca", 7.66, -0.02, -2.14], ["Ca", 13.37, -5.55, 7.51], ["Ca", 11.47, -6.84, 2.28], ["Ca", 11.44, -2.21, 7.44], ["Ca", 9.63, -3.37, 2.23], ["Ca", 7.77, -0.04, 2.36], ["Ca", 17.19, -3.37, -2.16], ["Ca", 13.41, -3.48, -2.21], ["Ca", 11.46, -4.47, -7.43], ["Ca", 11.39, -0.06, -2.14], ["Ca", 17.24, -10.0, 2.4], ["Ca", 9.56, 3.27, -2.2], ["Ca", 15.33, -6.67, 2.37], ["Ca", 15.34, -2.33, 7.58], ["Ca", 13.36, 1.04, 7.41], ["Ca", 21.07, -3.39, -2.23], ["Ca", 19.1, -0.08, -2.23], ["Ca", 17.17, -1.25, -7.41], ["Ca", 15.21, -0.14, -2.22], ["Ca", 13.37, -1.18, -7.41], ["Ca", 13.43, 3.23, -2.11], ["Ca", 19.16, -6.72, 2.4], ["Ca", 11.48, 6.64, -2.25], ["Ca", 17.28, -3.42, 2.38], ["Ca", 17.27, 1.11, 7.46], ["Ca", 15.29, -0.06, 2.27], ["Ca", 24.93, -3.42, -2.3], ["Ca", 13.31, 3.25, 2.21], ["Ca", 22.9, -0.07, -2.21], ["Ca", 11.45, 6.65, 2.33], ["Ca", 20.86, 3.32, -2.13], ["Ca", 19.05, 2.13, -7.38], ["Ca", 17.12, 3.18, -2.27], ["Ca", 15.2, 2.11, -7.42], ["Ca", 15.29, 6.6, -2.2], ["Ca", 21.08, -3.4, 2.4], ["Ca", 13.42, 9.94, -2.18], ["Ca", 19.16, -0.13, 2.27], ["Ca", 15.28, -13.24, -2.21], ["Ca", 15.28, 6.72, 2.38], ["Ca", 13.32, -9.94, -2.25], ["Ca", 13.37, 9.99, 2.35], ["Ca", 7.61, -6.64, -2.25], ["Ca", 24.85, -3.41, 2.37], ["Ca", 5.76, -3.36, -2.1], ["Ca", 23.07, -0.03, 2.45], ["Ca", 3.81, 0.17, -2.1]]}, "notes_on_the_results": {"doubts": ["Above about 300 µΩ·cm, localisation and the functionals' too small gaps matter, so the true value may be far higher.", "In the relaxation up to 18 of a cell's atoms on sites moved by over 0.6 Å, so many of its defects may have changed their form, and the name says only how they began.", "A relaxation stopped early, with forces of up to 0.10 eV/Å and pressures of up to 0.1 GPa."]}, "run_times": ["relaxations with the learned potential PET-MAD, and not DFT, 4 runs (198 atoms): 25 to 43 s each on 4 vCPUs (AMD EPYC, Intel Xeon).", "PBEsol relaxation, in VASP, 11 runs (198 atoms): 993 to 6,682 s each on 32 vCPUs (AMD EPYC, Intel Xeon).", "r²SCAN single point with optical matrix elements, in VASP, 6 runs (198 atoms): 1,694 to 3,873 s each on 32 vCPUs (AMD EPYC).", "PBEsol single point with optical matrix elements, in VASP, 6 runs (198 atoms): 995 to 1,846 s each on 32 vCPUs (AMD EPYC, Intel Xeon).", "LDA single point with optical matrix elements, in VASP, 6 runs (198 atoms): 1,051 to 2,160 s each on 32 vCPUs (AMD EPYC)."]}